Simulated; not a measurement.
{"property": "hyperfine couplings of a paramagnetic defect, as ESR and ENDOR would see them", "host": "β-Ga₂O₃", "formula": "Ga2O3", "defect": "Be on a site of Ga next to Ti on a site of Ga", "symbol": "Be_Ga–Ti_Ga", "charge": 1, "spin_S": "1/2", "lies_on": "site 1 of Ga's 2 kinds (4 O at a mean 1.84 Å in the crystal) and site 2 of Ga's 2 kinds (6 O at a mean 2.00 Å in the crystal)", "method": "Every coupling is calculated by DFT, and not measured, in the plane-wave PAW program VASP 6.6.1 (a patched build), with the tensors as in Szász, Hornos, Marsman and Gali (Phys. Rev. B 88, 075202). Each is under its method's name: the screened hybrid HSE06; DD-PBE0, an unscreened hybrid with a share of 1/ε∞ = 0.265 of exact exchange (with ε∞ from r²SCAN in our DFT code); the meta-GGA r²SCAN; or the GGA PBEsol. With less exact exchange a trapped carrier tends to spread further. The cell has 170 sites, on r²SCAN's lattice from our DFT code, with the Γ point alone, a cutoff of 405 eV and the PAW files Be_sv, Ga_d_GW, O and Ti_sv. The starting structure and the spin came from an earlier search over sites, shapes and spins, in r²SCAN and HSE06 in our DFT code. HSE06 relaxed it at that spin, aiming at forces under 0.05 eV/Å. Each method was then made self-consistent at that one structure and spin, from HSE06's orbitals. The contact term includes VASP's perturbative term for the core's polarisation at O and Ti, which VASP finds with a GGA's potential in every method. It leaves out the frozen core's polarisation at Ga. The calculation is scalar-relativistic, with no spin–orbit coupling, and so has no g shift and no orbital term. It has no vibrations either. Nuclear spins, moments and abundances are from EasySpin's table, after Stone (IAEA INDC(NDS)-0658 and 0650).", "lab_check": "For nuclei other than transition-metal guests' own, the method passed its check against 73 measured couplings of 45 centres: HSE06's median error in a coupling's size was 7%, with 65 within 30%. DD-PBE0's was 7%, r²SCAN's 10% and PBEsol's 19%. HSE06's median error in 16 measured quadrupole couplings' sizes was 8%, and 58 of 71 centres had the point group of their source's model. Signs weren't checked, and many of the measured values were read from abstracts or from others' tables. Another 8 measured centres have no finished calculation.", "known_error": "In tests in HSE06 on a few centres, the largest coupling of the atom with the most spin changed by up to 7% in a cell twice as large (5 centres, in SiC, AlN, Si₃N₄ and HfO₂), by up to 3% with a higher cutoff and finer grids (9 centres), and by under 1% when relaxed further (10). In the first two of those tests, weaker couplings changed by up to 11% and 6%. All of those were at the Γ point. For five more centres in smaller cells of InGaZnO₄, In₂O₃ and ZnO, three of them at a mean-value point, the higher cutoff and finer grids changed none by over 4%. In narrower gaps the spin reaches further, and the errors are larger: for Se⁺ in Si, in PBEsol, 512 sites on a mesh changed the nearest Si's coupling by about 20%, and a weaker one by over a factor of two. Each PAW file was tested on a few small radicals or free ions, against all-electron X2C in PySCF in the same functional, with the coupling's operator by our own code. Each isotope below has VASP's error in a for the worst test with s-like spin, and for the worst with pure p or d spin, whose a comes from polarisation alone, where there was such a test. Those errors are percentages of the all-electron HSE06 value, and a positive one lies on the side away from zero. With p or d spin, much of r²SCAN's and PBEsol's difference from HSE06 in a is this error in the core's treatment, so b and the atoms' spins compare the functionals more fairly. The field gradients weren't tested in that way. Quadrupole couplings of B, Zn, Ga, Ge and In may be somewhat off. Searching 61 defects again, with three times the random moves, found a lower state at 7 of their 183 stable charges (4%).", "definitions": "Couplings are for H = S·A·I, with the state's whole spin S, and include the sign of the isotope's magnetic moment. The isotropic part a is the contact term. The axial part b is half of the dipolar principal value of largest size, so an axial tensor has a + 2b along its axis and a − b across it. At g = 2, 28.0 MHz splits a line by 1 mT. Vzz is the electric field gradient's principal value of largest size, and η is |Vxx − Vyy|/|Vzz|. In the methods other than HSE06, b and Vzz are from the principal values whose axes lie nearest to HSE06's. An atom's spin is the net spin, in electrons, of all the space that is nearer to it than to any other atom, so a vacancy's is shared among its neighbours. The parts by angular momentum are those within its PAW sphere, which misses much of a diffuse orbital and can take in some of a neighbour's. Places are in Å from the defect's middle. They and the axes are in the Cartesian frame of the primitive cell below. A small v is a vacancy.", "notes": ["The quadrupole coupling of Be may be somewhat too large, through its PAW file.", "In r²SCAN the a of Be is a little rough. "], "structure_in_HSE06": {"in_words": "One Be lies on a 4-fold site of Ga, with 4 O at 1.59 to 1.92 Å. One Ti lies on a 6-fold site of Ga, with 6 O at 1.87 to 2.10 Å. Those two atoms are 3.24 Å apart.", "atoms_as_element_x_y_z_spin": ["Be 1.61 0.00 -0.15 -0.01", "Ti -1.61 0.00 0.15 0.00", "O 2.44 -1.36 -0.11 0.02", "O 2.45 1.36 -0.10 0.02", "O 0.23 0.00 0.81 0.00", "O -1.38 1.47 -0.98 0.01", "O -1.38 -1.47 -0.98 0.01", "O 1.15 0.00 -2.02 0.92", "O -3.58 0.00 -0.12 0.00", "O -1.87 -1.49 1.60 0.00", "O -1.87 1.49 1.61 0.00"]}, "spin_on_all_atoms_by_element": {"HSE06": {"Be": -0.01, "Ga": -0.01, "O": 1.02, "Ti": 0.0}, "DD-PBE0": {"Be": -0.01, "Ga": -0.01, "O": 1.02, "Ti": 0.0}, "r²SCAN": {"Be": -0.01, "Ga": -0.02, "O": 1.03, "Ti": 0.0}, "PBEsol": {"Be": -0.01, "Ga": -0.01, "O": 1.02, "Ti": 0.0}}, "isotopes": {"⁹Be": {"I": "3/2", "γ/2π_MHz/T": -5.983, "Q_barn": 0.0529, "natural_abundance_percent": 100.0, "tests_on_radicals": {"with s-like spin": {"all_electron_a_in_HSE06_MHz": -180, "VASP's_error_percent": {"HSE06": 0, "r²SCAN": -8, "PBEsol": 1}}, "VASP's_error_in_b_in_HSE06_percent": -4}}, "⁴⁷Ti": {"I": "5/2", "γ/2π_MHz/T": -2.404, "Q_barn": 0.302, "natural_abundance_percent": 7.44, "tests_on_radicals": {"with pure d spin": {"all_electron_a_in_HSE06_MHz": 54.8, "VASP's_error_percent": {"HSE06": 21, "r²SCAN": -7}}, "with s-like spin": {"all_electron_a_in_HSE06_MHz": -40.1, "VASP's_error_percent": {"HSE06": -18, "r²SCAN": 28, "PBEsol": -20}}, "VASP's_error_in_b_in_HSE06_percent": 6}}, "¹⁷O": {"I": "5/2", "γ/2π_MHz/T": -5.774, "Q_barn": -0.0256, "natural_abundance_percent": 0.038, "tests_on_radicals": {"with s-like spin": {"all_electron_a_in_HSE06_MHz": -275, "VASP's_error_percent": {"HSE06": 3, "r²SCAN": 15, "PBEsol": 6}}, "with pure p spin": {"all_electron_a_in_HSE06_MHz": -58.8, "VASP's_error_percent": {"HSE06": 5, "r²SCAN": 69, "PBEsol": 19}}, "VASP's_error_in_b_in_HSE06_percent": 2}}, "⁶⁹Ga": {"I": "3/2", "γ/2π_MHz/T": 10.248, "Q_barn": 0.171, "natural_abundance_percent": 60.108, "tests_on_radicals": {"with s-like spin": {"all_electron_a_in_HSE06_MHz": 1783, "VASP's_error_percent": {"HSE06": -1, "r²SCAN": -3, "PBEsol": 0}}, "with pure p spin": {"all_electron_a_in_HSE06_MHz": -310, "VASP's_error_percent": {"HSE06": 22, "r²SCAN": 31, "PBEsol": 5}}, "VASP's_error_in_b_in_HSE06_percent": -2}}}, "about_the_shells": "No symmetry was imposed on the runs. The approximate point group has those of the crystal's operations that keep the nearby atoms within 0.07 Å (0.2 Å in a flexible network, if its bonds match), and the main spins and their couplings within 15%, in HSE06 or on a mesh if one was run. Spins and tensors are averaged over it, since the supercell and its k-point often have less symmetry than the defect. Where they split like nuclei by more than that, the group found is too low. A shell is the nuclei of one element that lie about as far from the defect's middle and whose principal values match within about 5% of the largest, by symmetry or by chance. Its values are their mean, and its place, neighbours and axis are those of one of them. Only the defect's own atoms, those with the most spin and the most strongly coupled are given, and none that lies nearly as close to the defect's image in the next cell. The values are for one frozen structure, whose spin can be gathered on fewer atoms than ESR finds. A real centre that hops or tunnels between like distortions shows their average, and one on another of the host's sites may differ.", "approximate_point_group": "Cs", "shells": [{"nucleus": "⁹Be", "count": 1, "role": "the defect's own", "place_Å": "1.61 0.00 -0.15", "from_the_nearest_atom_with_the_most_spin_Å": 1.92, "neighbours": "4 O at 1.59 to 1.92 Å", "spin_on_each_atom": {"HSE06": -0.006, "DD-PBE0": -0.006, "r²SCAN": -0.009, "PBEsol": -0.007}, "spin_in_its_sphere_in_HSE06": {"s": -0.002, "p": -0.005}, "isotropic_a_MHz": {"HSE06": 2.46, "DD-PBE0": 2.42, "r²SCAN": 3.02, "PBEsol": 2.54}, "axial_b_MHz": {"HSE06": -1.1, "DD-PBE0": -1.12, "r²SCAN": -0.95, "PBEsol": -0.67}, "principal_values_in_HSE06_MHz": [3.58, 3.55, 0.26], "axis_of_b_in_HSE06": "0.18 0.00 0.98", "quadrupole_coupling_eQVzz/h_MHz": {"HSE06": 1.17, "DD-PBE0": 1.18, "r²SCAN": 1.07, "PBEsol": 0.96}, "η_in_HSE06": 0.43}, {"nucleus": "⁴⁷Ti", "count": 1, "role": "the defect's own", "place_Å": "-1.61 0.00 0.15", "from_the_nearest_atom_with_the_most_spin_Å": 3.51, "neighbours": "6 O at 1.87 to 2.10 Å", "spin_on_each_atom": {"HSE06": -0.001, "DD-PBE0": -0.001, "r²SCAN": -0.002, "PBEsol": -0.002}, "spin_in_its_sphere_in_HSE06": {"d": -0.001}, "isotropic_a_MHz": {"HSE06": 0.04, "DD-PBE0": 0.05, "r²SCAN": -0.01, "PBEsol": -0.11}, "core's_part_of_a_in_HSE06_MHz": -0.06, "axial_b_MHz": {"HSE06": -0.1, "DD-PBE0": -0.1, "r²SCAN": -0.09, "PBEsol": -0.08}, "principal_values_in_HSE06_MHz": [-0.16, 0.14, 0.14], "axis_of_b_in_HSE06": "0.76 0.00 -0.65", "quadrupole_coupling_eQVzz/h_MHz": {"HSE06": 21.0, "DD-PBE0": 21.1, "r²SCAN": 21.0, "PBEsol": 20.6}, "η_in_HSE06": 0.35}, {"nucleus": "¹⁷O", "count": 1, "role": "the one with the most spin in HSE06", "place_Å": "1.15 0.00 -2.02", "neighbours": "1 Be at 1.92 Å and 2 Ga at 2.10 Å", "spin_on_each_atom": {"HSE06": 0.915, "DD-PBE0": 0.921, "r²SCAN": 0.839, "PBEsol": 0.66}, "spin_in_its_sphere_in_HSE06": {"s": 0.013, "p": 0.722}, "isotropic_a_MHz": {"HSE06": -51.5, "DD-PBE0": -52.9, "r²SCAN": -102, "PBEsol": -26.6}, "core's_part_of_a_in_HSE06_MHz": 114, "axial_b_MHz": {"HSE06": -133, "DD-PBE0": -134, "r²SCAN": -123, "PBEsol": -95.2}, "principal_values_in_HSE06_MHz": [-318, 82.0, 81.1], "axis_of_b_in_HSE06": "1.00 0.00 0.07", "quadrupole_coupling_eQVzz/h_MHz": {"HSE06": -14.3, "DD-PBE0": -14.4, "r²SCAN": -12.7, "PBEsol": -8.64}, "η_in_HSE06": 0.06}, {"nucleus": "⁶⁹Ga", "count": 2, "place_Å": "1.43 -1.57 -3.38", "from_the_nearest_atom_with_the_most_spin_Å": 2.1, "neighbours": "6 O at 1.91 to 2.10 Å", "spin_on_each_atom": {"HSE06": -0.006, "DD-PBE0": -0.006, "r²SCAN": -0.007, "PBEsol": -0.006}, "spin_in_its_sphere_in_HSE06": {"s": -0.003, "p": -0.006, "d": -0.001}, "isotropic_a_MHz": {"HSE06": -47.3, "DD-PBE0": -46.8, "r²SCAN": -48.1, "PBEsol": -51.1}, "axial_b_MHz": {"HSE06": -0.82, "DD-PBE0": -0.83, "r²SCAN": -1.12, "PBEsol": -0.88}, "principal_values_in_HSE06_MHz": [-49.0, -46.7, -46.3], "axis_of_b_in_HSE06": "-0.22 0.71 0.67", "quadrupole_coupling_eQVzz/h_MHz": {"HSE06": 20.7, "DD-PBE0": 20.9, "r²SCAN": 18.8, "PBEsol": 16.2}, "η_in_HSE06": 0.18}, {"nucleus": "¹⁷O", "count": 2, "place_Å": "2.44 -1.36 -0.11", "from_the_nearest_atom_with_the_most_spin_Å": 2.68, "neighbours": "1 Be at 1.59 Å and 2 Ga at 1.83 to 1.94 Å", "spin_on_each_atom": {"HSE06": 0.023, "DD-PBE0": 0.021, "r²SCAN": 0.046, "PBEsol": 0.086}, "spin_in_its_sphere_in_HSE06": {"s": 0.001, "p": 0.021}, "isotropic_a_MHz": {"HSE06": -3.16, "DD-PBE0": -3.18, "r²SCAN": -5.95, "PBEsol": -4.36}, "core's_part_of_a_in_HSE06_MHz": 3.48, "axial_b_MHz": {"HSE06": -4.43, "DD-PBE0": -4.15, "r²SCAN": -7.89, "PBEsol": -13.5}, "principal_values_in_HSE06_MHz": [-12.0, 1.36, 1.18], "axis_of_b_in_HSE06": "0.13 -0.42 0.90", "quadrupole_coupling_eQVzz/h_MHz": {"HSE06": 5.53, "DD-PBE0": 5.55, "r²SCAN": 4.98, "PBEsol": 4.26}, "η_in_HSE06": 0.43}, {"nucleus": "⁶⁹Ga", "count": 2, "place_Å": "1.53 -2.92 -0.40", "from_the_nearest_atom_with_the_most_spin_Å": 3.35, "neighbours": "4 O at 1.83 to 1.88 Å", "spin_on_each_atom": {"HSE06": 0.0, "DD-PBE0": 0.0, "r²SCAN": 0.0, "PBEsol": 0.0}, "isotropic_a_MHz": {"HSE06": -3.25, "DD-PBE0": -3.06, "r²SCAN": -7.44, "PBEsol": -11.7}, "axial_b_MHz": {"HSE06": 0.42, "DD-PBE0": 0.42, "r²SCAN": 0.38, "PBEsol": 0.28}, "principal_values_in_HSE06_MHz": [-3.75, -3.59, -2.41], "axis_of_b_in_HSE06": "-0.16 0.83 -0.54", "quadrupole_coupling_eQVzz/h_MHz": {"HSE06": 20.7, "DD-PBE0": 20.8, "r²SCAN": 20.1, "PBEsol": 19.9}, "η_in_HSE06": 0.3}, {"nucleus": "⁶⁹Ga", "count": 2, "place_Å": "4.36 -1.49 0.21", "from_the_nearest_atom_with_the_most_spin_Å": 4.18, "neighbours": "6 O at 1.94 to 2.10 Å", "spin_on_each_atom": {"HSE06": 0.0, "DD-PBE0": 0.0, "r²SCAN": 0.0, "PBEsol": -0.001}, "isotropic_a_MHz": {"HSE06": -3.33, "DD-PBE0": -3.12, "r²SCAN": -6.28, "PBEsol": -9.41}, "axial_b_MHz": {"HSE06": 0.22, "DD-PBE0": 0.22, "r²SCAN": 0.19, "PBEsol": 0.19}, "principal_values_in_HSE06_MHz": [-3.63, -3.48, -2.89], "axis_of_b_in_HSE06": "0.78 -0.36 0.52", "quadrupole_coupling_eQVzz/h_MHz": {"HSE06": 9.11, "DD-PBE0": 9.17, "r²SCAN": 8.69, "PBEsol": 8.59}, "η_in_HSE06": 0.56}, {"nucleus": "⁶⁹Ga", "count": 1, "place_Å": "4.32 0.00 -2.70", "from_the_nearest_atom_with_the_most_spin_Å": 3.24, "neighbours": "4 O at 1.82 to 1.86 Å", "spin_on_each_atom": {"HSE06": -0.001, "DD-PBE0": -0.001, "r²SCAN": -0.001, "PBEsol": -0.001}, "isotropic_a_MHz": {"HSE06": -2.15, "DD-PBE0": -2.06, "r²SCAN": -2.33, "PBEsol": -4.44}, "axial_b_MHz": {"HSE06": 0.48, "DD-PBE0": 0.48, "r²SCAN": 0.48, "PBEsol": 0.44}, "principal_values_in_HSE06_MHz": [-2.75, -2.5, -1.18], "axis_of_b_in_HSE06": "0.97 0.00 -0.23", "quadrupole_coupling_eQVzz/h_MHz": {"HSE06": -16.4, "DD-PBE0": -16.5, "r²SCAN": -16.0, "PBEsol": -15.4}, "η_in_HSE06": 0.55}], "agreement_between_methods": {"about": "Each is against HSE06. The overlap is 1 − Σ|s − s′|/Σ(|s| + |s′|) over all atoms, and is 1 where their spins are the same. The counts and the mean are over the shells above that have a principal value of 5 MHz or more in HSE06, and the mean is of the changes' sizes, in the principal value whose axis lies nearest to that of HSE06's largest. DD-PBE0 has nearly HSE06's share of exact exchange in this host, so their agreement is little test.", "DD-PBE0": {"overlap_of_the_atoms'_spins": 0.99, "shells_with_the_same_sign_of_a": "3 of 3", "same_strongest_shell": true, "mean_change_in_the_largest_principal_value_percent": 2}, "r²SCAN": {"overlap_of_the_atoms'_spins": 0.92, "shells_with_the_same_sign_of_a": "3 of 3", "same_strongest_shell": true, "mean_change_in_the_largest_principal_value_percent": 31}, "PBEsol": {"overlap_of_the_atoms'_spins": 0.75, "shells_with_the_same_sign_of_a": "3 of 3", "same_strongest_shell": true, "mean_change_in_the_largest_principal_value_percent": 67}}, "host_crystal": {"space_group": "C2/m", "primitive_cell_Å": ["0.0000 3.0398 0.0000", "-1.3888 0.0000 5.6410", "6.1283 -1.5199 0.0022"], "supercell_matrix": [[-2, -2, -1], [-4, 1, 0], [1, -1, -2]], "nearest_image_Å": 12.6}, "run_times": ["a rough start in PBEsol or PBEsol+U, an HSE06 relaxation, and the couplings in HSE06 and then in the three other methods, in VASP (170 atoms): 14,151 s on 32 vCPUs (AMD EPYC)."]}